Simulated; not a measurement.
{"material": "amorphous Si₀.₈Ga₀.₂O₁.₉ on monolayer WS₂", "family": "amorphous insulators on monolayer channels", "design": {"channel": "WS2", "host": "Si", "guest": "Ga", "share": 0.2, "nitrogen": 0}, "what": "one cell of amorphous Si₀.₈Ga₀.₂O₁.₉", "formula": "Ga8O76Si32", "method": "Quenched from the melt with the learned potential PET-MAD, which also gave the vibrations, and relaxed with its cell in r²SCAN (our DFT code). The gap with vibrations is from one snapshot, so its difference from the gap at rest is noisy. A gap is at Γ. It passes over one filled level for every 20 anions, and up to as many empty ones that are spread over fewer than ten atoms. The optical permittivity is from r²SCAN in VASP.", "check_against_measurements": {"summary": "This method failed its check, against 20 barriers for holes by photoemission on MoS₂ and WS₂ of one or more layers. A change of insulator was 1.31 eV off (root mean square), where 0.5 was allowed and predicting no change gives 1.28. The values were 1.0 eV off, and the worst, one each of TiO₂ and ZnO, 2.5 eV. Three changes of channel on silica were 0.95 eV off, against 0.57. Six conduction edges by internal photoemission were from 0.4 eV too low to 1.4 eV too high. These figures are from before hydrogen was tethered to the anions in the melt. The channel's gap, which the barrier for electrons subtracts, is unchecked, as are the density, the permittivity and the bonds.", "properties": {}}, "caveats": ["By our own rule, a cell is partly crystallised if its cations' strongest Bragg peak is over half a perfect crystal's. Glassy ones have 0.15 to 0.4 of it, and some lie between.", "The hybrid's gaps of these glasses can miss those of real films by about 2 eV either way. Silica's is 9.9 eV against a measured 8.9 (Afanas'ev and Stesmans, 2000)."], "quench_ps": 13.8, "partly_crystallised": false, "density_g_cm3": 2.584, "optical_permittivity_zz": 2.218, "gap_ev": {"r2scan": 4.458, "hse06": 5.68, "dielectric_dependent_pbe0": 8.612, "dielectric_dependent_pbe0_with_vibrations": 8.118}, "cations": {"Ga": {"anions_around": 4.125, "median_bond_angstrom": 1.822}, "Si": {"anions_around": 4.0, "median_bond_angstrom": 1.623}}, "largest_force_left_ev_angstrom": 0.057, "structure_from_learned_potential": {"lattice_angstrom": [[11.957, 0.0, 0.0], [0.0, 11.957, 0.0], [0.0, 0.0, 11.957]], "sites_fractional": [["O", 0.7076, 0.1123, 0.677], ["Si", 0.8307, 0.3018, 0.822], ["O", 0.3574, 0.0051, 0.5994], ["Si", 0.0558, 0.2303, 0.8915], ["Si", 0.2675, 0.8007, 0.2477], ["O", 0.3089, 0.4569, 0.008], ["O", 0.566, 0.5891, 0.6558], ["Si", 0.5076, 0.3291, 0.3484], ["Ga", 0.339, 0.8715, 0.9712], ["O", 0.1336, 0.3368, 0.9288], ["O", 0.9318, 0.0882, 0.6223], ["O", 0.9393, 0.6161, 0.0998], ["O", 0.2295, 0.5957, 0.3979], ["O", 0.3196, 0.7078, 0.9603], ["Si", 0.2627, 0.3361, 0.9639], ["O", 0.8349, 0.5208, 0.2754], ["O", 0.8043, 0.8862, 0.7951], ["Si", 0.7122, 0.1969, 0.3702], ["O", 0.1064, 0.1267, 0.9606], ["O", 0.2279, 0.9493, 0.9066], ["O", 0.245, 0.4729, 0.2083], ["Si", 0.274, 0.2919, 0.4031], ["O", 0.6886, 0.7617, 0.5715], ["Si", 0.5691, 0.5864, 0.1476], ["O", 0.1518, 0.0997, 0.1911], ["O", 0.8334, 0.4366, 0.8166], ["Si", 0.6834, 0.6292, 0.5989], ["Ga", 0.3548, 0.8629, 0.6418], ["O", 0.0684, 0.2177, 0.7585], ["Si", 0.173, 0.5021, 0.3193], ["O", 0.363, 0.7822, 0.3456], ["Ga", 0.732, 0.4227, 0.237], ["Si", 0.3973, 0.7261, 0.4607], ["O", 0.7685, 0.6499, 0.9571], ["O", 0.2005, 0.4681, 0.6156], ["Si", 0.6478, 0.1404, 0.7974], ["O", 0.2858, 0.2592, 0.077], ["O", 0.3954, 0.3541, 0.4211], ["O", 0.4757, 0.8146, 0.5402], ["O", 0.1702, 0.8765, 0.2948], ["Si", 0.2846, 0.119, 0.5977], ["O", 0.7068, 0.0773, 0.3084], ["Si", 0.8166, 0.1629, 0.6136], ["O", 0.6488, 0.4804, 0.1251], ["Si", 0.2674, 0.1598, 0.1771], ["O", 0.3432, 0.2191, 0.6702], ["Si", 0.8711, 0.7082, 0.0261], ["Si", 0.9361, 0.599, 0.2374], ["O", 0.0006, 0.8101, 0.7286], ["O", 0.3792, 0.5861, 0.7778], ["O", 0.8249, 0.8034, 0.1106], ["O", 0.5819, 0.2305, 0.4014], ["Si", 0.5858, 0.5741, 0.3871], ["Si", 0.4432, 0.9659, 0.1465], ["O", 0.3439, 0.8676, 0.152], ["O", 0.9251, 0.259, 0.9103], ["O", 0.0569, 0.253, 0.5469], ["O", 0.7157, 0.2404, 0.8603], ["O", 0.7614, 0.2851, 0.2821], ["Si", 0.9327, 0.8619, 0.8322], ["O", 0.4376, 0.5471, 0.1489], ["O", 0.1599, 0.076, 0.6319], ["O", 0.1727, 0.3852, 0.3986], ["O", 0.9434, 0.7711, 0.9318], ["O", 0.6203, 0.791, 0.8662], ["O", 0.6016, 0.915, 0.686], ["O", 0.0489, 0.5372, 0.2817], ["O", 0.5992, 0.6406, 0.2706], ["O", 0.2276, 0.6926, 0.1787], ["Si", 0.5033, 0.5317, 0.7618], ["Si", 0.0579, 0.6889, 0.7191], ["Si", 0.4245, 0.2754, 0.7628], ["O", 0.588, 0.4418, 0.3536], ["O", 0.4827, 0.3163, 0.2167], ["O", 0.7847, 0.5969, 0.6778], ["O", 0.5429, 0.9477, 0.2368], ["O", 0.3461, 0.2893, 0.8714], ["O", 0.302, 0.7272, 0.5603], ["Ga", 0.1981, 0.6027, 0.5461], ["Si", 0.6384, 0.6736, 0.9333], ["Si", 0.6511, 0.9562, 0.3218], ["Si", 0.8603, 0.836, 0.2392], ["O", 0.47, 0.6144, 0.4449], ["O", 0.9402, 0.4561, 0.6135], ["O", 0.0726, 0.6713, 0.5881], ["O", 0.0824, 0.9204, 0.0632], ["O", 0.3637, 0.8098, 0.7826], ["O", 0.7397, 0.8587, 0.299], ["O", 0.9204, 0.7238, 0.2899], ["O", 0.9367, 0.9448, 0.2532], ["O", 0.2818, 0.2494, 0.2766], ["O", 0.6875, 0.5778, 0.4742], ["O", 0.5796, 0.5682, 0.8686], ["Si", 0.8868, 0.5174, 0.7198], ["Ga", 0.0743, 0.3955, 0.5865], ["Ga", 0.0796, 0.9641, 0.2079], ["Si", 0.6042, 0.8648, 0.5611], ["O", 0.3785, 0.0825, 0.1712], ["O", 0.6478, 0.0222, 0.8648], ["O", 0.5218, 0.1845, 0.7826], ["O", 0.8481, 0.2692, 0.6913], ["O", 0.1796, 0.683, 0.7841], ["O", 0.5765, 0.6838, 0.0541], ["O", 0.483, 0.3983, 0.7407], ["Si", 0.1057, 0.9892, 0.9523], ["Ga", 0.3667, 0.3926, 0.1596], ["O", 0.4658, 0.9468, 0.0138], ["O", 0.9806, 0.5947, 0.7792], ["Ga", 0.3011, 0.5993, 0.0872], ["Si", 0.3073, 0.6907, 0.8222], ["Si", 0.0501, 0.1555, 0.6389], ["Si", 0.6703, 0.9021, 0.8054], ["O", 0.7834, 0.1899, 0.486], ["O", 0.2691, 0.1807, 0.4775], ["O", 0.0003, 0.9735, 0.8656], ["O", 0.6199, 0.9455, 0.4557]]}, "structure_after_r2scan": {"lattice_angstrom": [[11.974, 0.008, -0.448], [0.008, 11.915, 0.333], [-0.448, 0.333, 12.062]], "sites_fractional": [["O", 0.6955, 0.1213, 0.6825], ["Si", 0.8342, 0.2949, 0.8252], ["O", 0.3479, 0.002, 0.6242], ["Si", 0.0691, 0.2356, 0.8734], ["Si", 0.2648, 0.8058, 0.2302], ["O", 0.2987, 0.4731, 0.01], ["O", 0.564, 0.5865, 0.6647], ["Si", 0.5091, 0.3263, 0.3489], ["Ga", 0.3527, 0.8789, 0.9279], ["O", 0.1388, 0.3451, 0.9129], ["O", 0.9224, 0.0913, 0.6415], ["O", 0.9431, 0.618, 0.1118], ["O", 0.2434, 0.5811, 0.4186], ["O", 0.3304, 0.7125, 0.9518], ["Si", 0.2646, 0.3488, 0.9668], ["O", 0.8454, 0.5249, 0.2891], ["O", 0.804, 0.8807, 0.789], ["Si", 0.7133, 0.1938, 0.3706], ["O", 0.134, 0.1263, 0.9263], ["O", 0.2219, 0.9372, 0.8754], ["O", 0.2527, 0.484, 0.2199], ["Si", 0.2829, 0.2777, 0.4058], ["O", 0.6833, 0.7599, 0.5765], ["Si", 0.5688, 0.5986, 0.1533], ["O", 0.1399, 0.1186, 0.1713], ["O", 0.8423, 0.4297, 0.8282], ["Si", 0.6776, 0.6279, 0.6082], ["Ga", 0.3658, 0.853, 0.625], ["O", 0.067, 0.2461, 0.7375], ["Si", 0.1824, 0.495, 0.3262], ["O", 0.3456, 0.7606, 0.3391], ["Ga", 0.7367, 0.4317, 0.2511], ["Si", 0.3514, 0.6731, 0.4417], ["O", 0.7705, 0.6482, 0.9612], ["O", 0.1883, 0.453, 0.6215], ["Si", 0.6478, 0.1374, 0.8048], ["O", 0.2779, 0.2789, 0.0891], ["O", 0.4033, 0.343, 0.423], ["O", 0.4709, 0.8195, 0.5335], ["O", 0.1778, 0.8881, 0.2756], ["Si", 0.2782, 0.1166, 0.6206], ["O", 0.7168, 0.078, 0.3094], ["Si", 0.8058, 0.1657, 0.6234], ["O", 0.6464, 0.4917, 0.1382], ["Si", 0.2639, 0.163, 0.1747], ["O", 0.3312, 0.2137, 0.7004], ["Si", 0.874, 0.7096, 0.0286], ["Si", 0.9427, 0.6052, 0.2483], ["O", 0.9986, 0.8086, 0.7317], ["O", 0.3791, 0.5829, 0.7775], ["O", 0.8255, 0.8052, 0.1024], ["O", 0.5828, 0.2194, 0.3936], ["Si", 0.5795, 0.5694, 0.3939], ["Si", 0.4384, 0.9682, 0.1332], ["O", 0.3564, 0.8611, 0.1503], ["O", 0.9405, 0.2413, 0.9016], ["O", 0.0336, 0.2538, 0.5339], ["O", 0.7253, 0.2304, 0.8682], ["O", 0.7617, 0.2894, 0.2897], ["Si", 0.9339, 0.8595, 0.8301], ["O", 0.4359, 0.5634, 0.1462], ["O", 0.1501, 0.08, 0.6446], ["O", 0.1842, 0.3726, 0.393], ["O", 0.9476, 0.7694, 0.9359], ["O", 0.6187, 0.7871, 0.8568], ["O", 0.6056, 0.9203, 0.6731], ["O", 0.0602, 0.5468, 0.2996], ["O", 0.5947, 0.6437, 0.2793], ["O", 0.2151, 0.7019, 0.1604], ["Si", 0.5035, 0.5292, 0.7687], ["Si", 0.0557, 0.6889, 0.7206], ["Si", 0.422, 0.2752, 0.783], ["O", 0.59, 0.4385, 0.3605], ["O", 0.4761, 0.3249, 0.2177], ["O", 0.7837, 0.597, 0.6908], ["O", 0.5477, 0.9605, 0.2215], ["O", 0.357, 0.3002, 0.8927], ["O", 0.3019, 0.7084, 0.5606], ["Ga", 0.1868, 0.5946, 0.5679], ["Si", 0.639, 0.6728, 0.9363], ["Si", 0.6566, 0.9573, 0.3125], ["Si", 0.8634, 0.8426, 0.2288], ["O", 0.4619, 0.5959, 0.4442], ["O", 0.9348, 0.4592, 0.6276], ["O", 0.065, 0.6733, 0.5904], ["O", 0.1066, 0.9301, 0.0508], ["O", 0.3698, 0.8077, 0.7757], ["O", 0.7466, 0.8646, 0.2853], ["O", 0.9273, 0.7312, 0.2902], ["O", 0.9402, 0.9518, 0.2282], ["O", 0.2929, 0.2169, 0.2924], ["O", 0.6795, 0.5732, 0.4889], ["O", 0.5781, 0.5647, 0.8796], ["Si", 0.8883, 0.516, 0.7317], ["Ga", 0.0579, 0.3809, 0.6079], ["Ga", 0.08, 0.9772, 0.1869], ["Si", 0.5975, 0.8637, 0.5528], ["O", 0.3651, 0.0802, 0.1498], ["O", 0.652, 0.0111, 0.8623], ["O", 0.5218, 0.1843, 0.8032], ["O", 0.8364, 0.2749, 0.6933], ["O", 0.1843, 0.6789, 0.7791], ["O", 0.5827, 0.6923, 0.053], ["O", 0.4807, 0.3964, 0.75], ["Si", 0.1164, 0.9889, 0.9316], ["Ga", 0.3658, 0.4128, 0.1587], ["O", 0.4598, 0.956, 0.0021], ["O", 0.9874, 0.5922, 0.7868], ["Ga", 0.2989, 0.6204, 0.0787], ["Si", 0.3136, 0.6883, 0.8181], ["Si", 0.0401, 0.1585, 0.6334], ["Si", 0.6715, 0.8985, 0.7958], ["O", 0.7791, 0.1871, 0.4927], ["O", 0.2689, 0.1815, 0.4995], ["O", 0.9976, 0.975, 0.8574], ["O", 0.6241, 0.9358, 0.4412]]}, "run_times": ["r²SCAN and HSE06 on the channel in our DFT code, 2 runs (3 to 12 atoms): 22 to 28 s each on 16 vCPUs (AMD EPYC, Intel Xeon).", "melt, quench and vibrations of the glass with PET-MAD, 6 runs (116 atoms): 928 to 2,333 s each on 4 vCPUs (AMD EPYC, Intel Xeon).", "r²SCAN relaxation of the glass in our DFT code, 6 runs (116 atoms): 116 to 770 s each on 16 vCPUs (AMD EPYC, Intel Xeon).", "levels of the glass in our DFT code, once with HSE06 and twice with dielectric-dependent PBE0, 6 runs (116 atoms): 387 to 1,150 s each on 16 vCPUs (AMD EPYC, Intel Xeon).", "melt and quench of the film with PET-MAD, 16 runs (128 atoms): 1,965 to 2,548 s each on 4 vCPUs (AMD EPYC).", "relaxation of the sheet on the film with PET-MAD and D3, 16 runs (164 atoms): 379 to 715 s each on 4 vCPUs (AMD EPYC).", "r²SCAN+rVV10 relaxation of the stack in our DFT code, 16 runs (164 atoms): 47 to 336 s each on 16 vCPUs (AMD EPYC, Intel Xeon)."]}